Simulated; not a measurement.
{"formula": "Sc8Fe2Ag", "space_group": "Imm2", "property": "magnetic ground state among collinear orders", "method": {"name": "r²SCAN", "program": "dft", "known_error": "On metals of V to Ni other than oxides and halides in our tests, it told rightly whether a magnet has a net moment or is an antiferromagnet in 82 of 96, made strong magnets' net moments 14% too large on average, and gave moments to 13 of 22 that have no magnetic order. Its competing phases and elements may have used any of our builds. Put on one zero, their energies agreed within 0.13 meV per atom in nine of ten, but about one magnetic run in fifty ended in another state."}, "notes": ["The moments are spins alone, and a site's is that within a sphere whose radius is about 0.4 of its atom's shortest bond.", "A label such as Sc4 counts that element's sites, in the structure's order.", "r²SCAN puts the magnetic metals Cr, Fe and Co too low in energy beside many of their compounds, so one that has been made can seem unstable, most of all where that element is among its competing phases.", "Plain r²SCAN's moments in the antiferromagnetic metals that we tested were about right where the measured ones are large, but 1 to 2 μB too high where those are about 2 μB or less. Plain r²SCAN also gives moments, small or large, to many metals that have no magnetic order."], "caution": "Some of these results are doubtful; see the notes after them.", "structure": {"cell": {"a": 4.825, "b": 14.583, "c": 6.523}, "sites": [["Sc", "2a", 0, 0, 0], ["Sc", "2b", 0, 0.5, 0.2117], ["Sc", "4d", 0, 0.1619, 0.6269], ["Sc", "4d", 0, 0.2098, 0.0974], ["Sc", "4d", 0, 0.3876, 0.7822], ["Fe", "4d", 0, 0.3335, 0.4026], ["Ag", "2a", 0, 0, 0.4154]], "relaxed_in": "r²SCAN", "starting_structure": "a calculated one from the Alexandria database"}, "values": {"magnetic_order": "antiferromagnetic", "kind_of_order_is_decided_in_this_method": true, "net_moment_μB_per_formula_unit": 0.0, "site_moments_μB": {"Sc4": [0.11, -0.11], "Sc5": [0.12, -0.12], "Fe": [2.36, -2.36]}, "list_of_orders": [{"order": "spins opposed in all of the Fe–Fe pairs at 4.73 Å, none at 4.83 Å and none at 4.86 Å", "energy_meV_per_magnetic_atom": -25}, {"order": "the ground state's order (spins opposed in all of the Fe–Fe pairs at 4.73 Å, none at 4.83 Å and all at 4.86 Å)", "energy_meV_per_magnetic_atom": -14.9}, {"order": "spins opposed in half of the Fe–Fe pairs at 4.73 Å, all at 4.83 Å and none at 4.86 Å", "energy_meV_per_magnetic_atom": -13.5}, {"order": "parallel spins", "energy_meV_per_magnetic_atom": 0}]}, "ground_state": {"method": "r²SCAN", "program": "dft", "energy_above_hull_meV_per_atom": 82}, "notes_on_the_results": {"notes": ["By their coarse meshes of k-points, the list's energies can be several meV off.", "With no atom moved, an order that alternates from cell to cell lies 11 meV per Fe lower than the order that the search found.", "Spins are opposed in all of the Fe–Fe pairs at 4.73 Å and in none at 4.83 Å. The spins form alternating (010) layers, 2.4 to 4.9 Å apart.", "This is the lowest state found from 22 collinear starts. The list's distances and energies, per Fe, are from rougher runs with fewer k-points, on one structure close to the final one. With the two compared states relaxed and with the full k-points, this state lies 11.9 meV per Fe below parallel spins. The order that is lowest in the list ends 12.8 meV per Fe above this one. The list leaves out further states, from +3.9 up."]}}